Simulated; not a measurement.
{"formula": "Ag2Te2O7", "space_group": "Imma", "property": "surface energy and work function", "of": {"face": "(1 1 0)", "terminations": ["half a plane of O, with O at 0.43 Å and 2 O at 0.99 Å beneath it as cut", "half a plane of O, with O at 0.43 Å and 2 O at 0.99 Å beneath it as cut"]}, "method": {"name": "r²SCAN on a slab", "program": "dft", "known_error": "In our r²SCAN tests, work functions were 0.2 eV too low on average and up to 0.7 (37 faces of 16 crystals), and five elements' mean surface energies within 21% of measurement; compounds' are untested."}, "notes": ["The surface stress is rough: in our test on one face of a metal, it went from 0.8 to 1.9 N/m with the mesh and the thickness.", "The cut leaves half of one plane on each side, and a face that ends in a whole plane can have very different values.", "The slab's two sides end in the same planes, but their atoms may lie differently, so its energy and stress are their means, and any pair of numbers has one for each.", "The slab is bare and stoichiometric. A learned potential (PET-OMat) chose its cut and starting positions, from which r²SCAN relaxed it, with its middle held. A reconstruction may have been missed, and no other thickness was tried.", "The values leave out spin–orbit coupling.", "The remaining notes are on the crystal's structure and ground state.", "r²SCAN puts Cu's and Ag's filled d levels too high, so such a compound's gap is typically 0.8 to 1.5 eV too narrow, and can close."], "caution": "Some of these results are doubtful; see the notes after them.", "values": {"mean_surface_energy_J_per_m2": 0.81, "work_function_eV": [6.51, 6.5], "mean_tensile_surface_stress_averaged_over_directions_N_per_m": 1.9, "outer_atoms_move_out_from_slab_middle_A": [{"O": -0.17}, {"O": -0.13}]}, "structure": {"cell": {"a": 7.299, "b": 10.229, "c": 7.578}, "sites": [["Ag", "4a", 0, 0, 0], ["Ag", "4c", 0.25, 0.25, 0.25], ["Te", "4b", 0, 0, 0.5], ["Te", "4d", 0.25, 0.25, 0.75], ["O", "4e", 0, 0.25, 0.8394], ["O", "8h", 0, 0.0837, 0.2826], ["O", "16j", 0.2023, 0.1205, 0.5731]], "relaxed_in": "r²SCAN", "starting_structure": "a calculated one from the Materials Project", "slab": {"atoms": 88, "thickness_A": 11.9, "surface_cell": {"a": 7.34, "b": 12.99, "gamma": 92.2}}}, "ground_state": {"method": "r²SCAN", "program": "dft", "energy_above_hull_meV_per_atom": 0, "magnetic_order": "none"}, "notes_on_the_results": {"notes": ["Relaxing forms new Ag–O bonds of 2.15 Å in place of severed ones.", "It moves O atoms by up to 1.2 Å, so the values are of a face that has rearranged, and may no longer end as it was cut.", "The cut breaks 8.4 Ag–O (2.51 to 2.56 Å) and 6.3 Te–O (1.95 to 2.00 Å) bonds per nm², besides 2.1 Ag–O (2.83 Å) contacts, for the two new faces together.", "Another cut of this face gives 0.82 J/m², as the mean of its two sides.", "The remaining notes are on the crystal's structure and ground state.", "Spin–orbit coupling takes the ground state's density of states at the Fermi level from 0.09 to 0.04 per eV per atom."]}, "run_times": {"this_property": ["The learned potential PET-OMat, first guess at the structure, which DFT may not use (22 atoms): 9 s on 4 vCPUs (AMD EPYC).", "The learned potential PET-OMat, screening and relaxations of candidate slabs, 3 runs (at most 112 atoms): from 5.3 min (1 face) to 17 min (13 faces) on 16 vCPUs (AMD EPYC), summing to 31 min.", "r²SCAN relaxation in a fixed cell, 7 runs (cell with vacuum): from 1.8 min (44 atoms, 25 k-points, 7 steps) to 10 min (88 atoms, 15 k-points, 13 steps) on 16 vCPUs (Intel Xeon), summing to 41 min.", "r²SCAN single point, 13 runs: from 24 s (22 atoms, 704 k-points) to 10 min (88 atoms, 40 k-points, cell with vacuum) on 16 vCPUs, summing to 52 min.", "Together these used 33 vCPU-hours.", "These runs were for 7 cuts of its faces together."]}}